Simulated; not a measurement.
{"formula": "Am2O2Cl", "space_group": "P-3m1", "property": "Bader charges", "method": {"name": "r²SCAN, with Bader's analysis of the density", "program": "our DFT code", "known_error": "In our tests on over 100 crystals, our DFT code's and VASP's mean charges of an element differed by 0.01 e in the median, and by about 0.3 e at most, in perchlorates, where our DFT code's match a calculation with all the electrons."}, "notes": ["A Bader charge is not an oxidation state: in a salt it's usually smaller, and in an alloy it also counts how the atoms share the space.", "Our own script averages the atoms' charges, and gives any maximum of the density on a bond between two like atoms of a non-metal or metalloid to those atoms.", "Electrons between the atoms, as in an electride, count as an atom's unless the density has a maximum there.", "The values leave out spin–orbit coupling.", "The remaining notes are on the crystal's structure and ground state.", "Nearly all the compounds of Am from which the hull is built are copies of like elements' compounds, so a missing competing phase is likelier than usual.", "A partly filled 5f shell has several states in r²SCAN, and a calculation can end in one that is up to 0.1 eV per atom above the lowest, with another gap and another ranking of the magnetic orders. In our tests, r²SCAN's volumes for metals with moments on americium ran from 4 to 15% too large. In our tests against measurement, r²SCAN bound trivalent americium too weakly, by about 0.8 eV for each Am atom, and tetravalent by 0.4. So it can make americium divalent where it really isn't.", "The ground state's moments on americium are the spins alone, without the orbital moments that spin–orbit coupling brings. In trivalent americium, the usual kind, the orbital moment cancels the spin, so americium may really have no moment.", "DFT can miss strong correlation in the 5f bands of americium, so the real states at the Fermi level may be quite different.", "Without a U, r²SCAN can turn an insulating oxide or halide with moments into a metal.", "r²SCAN can give a metal moments that are too large, or that the real one lacks, and can choose the wrong order."], "caution": "The crystal's structure or ground state is in some doubt; see the notes after the results.", "structure": {"cell": {"a": 3.961, "c": 7.168}, "sites": [["Am", "2d", "1/3", "2/3", 0.3009], ["O", "2d", "1/3", "2/3", 0.6279], ["Cl", "1a", 0, 0, 0]], "relaxed_in": "r²SCAN", "starting_structure": "a guess, made by putting other elements into another crystal's structure, with its cell estimated from like compounds, by learned potentials and a fit to DFT's volumes"}, "values": {"mean_charges_e": {"Am": 1.77, "O": -1.36, "Cl": -0.83}, "mean_basin_volumes_Å3": {"Am": 20.6, "O": 14.1, "Cl": 27.9}}, "ground_state": {"method": "r²SCAN", "program": "our DFT code", "energy_above_hull_meV_per_atom": 0, "magnetic_order": "ferromagnetic", "kind_of_order_is_decided_in_this_method": false}, "notes_on_the_results": {"notes": ["The remaining notes are on the crystal's structure and ground state.", "The magnetic order is undecided, since the lowest states are too close to rank with confidence."]}, "run_times": {"this_property": ["Our DFT code, r²SCAN single point with Bader charges (5 atoms, 1,536 k-points, spin-polarised): 2.2 min on 4 vCPUs (Intel Xeon)."]}}